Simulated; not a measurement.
{"formula": "LiPd3Ga", "space_group": "Cmcm", "property": "relaxed structure and formation energy", "method": {"name": "r²SCAN", "program": "dft", "known_error": "On alloys and other crystals with few anions or none in our tests, it missed measured formation enthalpies by 0.05 eV per atom and volumes by 1.5% on average. Its competing phases and elements may have used any of our builds. Put on one zero, their energies agreed within 0.13 meV per atom in nine of ten, but about one magnetic run in fifty ended in another state."}, "notes": ["A learned potential took the relaxation's first steps, and DFT finished it. No distortion of lower symmetry was looked for, except any that an order of spins or orbitals brings, so the crystal may be unstable against one.", "The hull is built from a list of measured and predicted phases of these elements, in the same method. Most of those were relaxed by a learned potential and then loosely by DFT, which in a few left the potential's cell as it was.", "In our tests the cohesive energies of 22 transition metals missed by 0.4 eV per atom on average, and a compound carries its elements' errors in proportion.", "The states at the Fermi level are averaged over about 0.1 eV.", "A label such as Pd1 counts that element's sites, in the structure's order.", "The formation energy is relative to bcc Li, fcc Pd (ferromagnetic in r²SCAN, unlike the real metal; the moments lower that metal by about 10 meV per Pd atom) and α-Ga.", "Our list of phases has no other structure of this formula, so none was compared."], "values": {"formation_energy_eV_per_atom": -0.611, "energy_above_hull_meV_per_atom": 0, "cohesive_energy_eV_per_atom": 3.95, "band_gap_eV": 0.0, "states_at_fermi_level_per_eV_per_atom": 0.25, "unenhanced_sommerfeld_coefficient_mJ_per_K2_per_mol_of_atoms": 0.59, "density_g_per_cm3": 9.56, "volume_Å3_per_atom": 13.76, "magnetic_order": "none", "dimensions_of_bonding": 3, "is_polar": false, "nearest_neighbours_Å": {"Li–Pd": 2.53, "Pd–Ga": 2.54}, "neighbours": {"Li": "8 Pd (2 at 2.53, 2 at 2.54 and 4 at 2.61 Å) and 4 Ga at 2.91 Å", "Pd1": "2 Li at 2.54 Å, 2 Ga at 2.54 Å and 8 Pd (4 at 2.83 and 4 at 2.91 Å)", "Pd2": "4 Ga at 2.60 Å, 4 Li at 2.61 Å and 4 Pd at 2.91 Å", "Pd3": "2 Li at 2.53 Å, 2 Ga at 2.54 Å and 8 Pd (2 at 2.83, 2 at 2.84 and 4 at 2.91 Å)", "Ga": "8 Pd (4 at 2.54 and 4 at 2.60 Å) and 4 Li at 2.91 Å"}, "lowest_mixture_of_other_formulas": [{"formula": "LiPd4Ga", "space_group": "Cmmm", "share_of_atoms": 0.6, "formation_energy_eV_per_atom": -0.533, "structure_is_by_analogy": true}, {"formula": "LiPd2Ga", "space_group": "Fm-3m", "share_of_atoms": 0.4, "formation_energy_eV_per_atom": -0.696, "structure_is_from": "the Materials Project"}], "energy_above_that_mixture_meV_per_atom": -13}, "structure": {"cell": {"a": 4.112, "b": 16.259, "c": 4.116}, "sites": [["Li", "4c", 0, 0.1511, 0.25], ["Pd", "4c", 0, 0.5598, 0.25], ["Pd", "4c", 0, 0.7499, 0.25], ["Pd", "4c", 0, 0.9399, 0.25], ["Ga", "4c", 0, 0.3481, 0.25]], "relaxed_in": "r²SCAN", "before_relaxation": {"source": "a guess, made by putting other elements into another crystal's structure, and relaxing or resizing it with learned potentials", "space_group": "Cmcm", "cell": {"a": 4.139, "b": 16.085, "c": 4.147}, "sites": [["Li", "4c", 0, 0.1503, 0.25], ["Pd", "4c", 0, 0.5597, 0.25], ["Pd", "4c", 0, 0.7501, 0.25], ["Pd", "4c", 0, 0.94, 0.25], ["Ga", "4c", 0, 0.3482, 0.25]]}}, "notes_on_the_results": {"notes": ["The relaxed crystal is itself among the listed phases, one built by analogy with a form of LiPd₃Sb.", "No lower state came from starting with parallel spins.", "Its electrons could fill whole bands, but these overlap the next by at least 1.50 eV."]}, "run_times": {"relaxation_and_ground_state": ["The learned potential PET-MAD, first guess at the structure, which DFT may not use (10 atoms): 10 s on 4 vCPUs (Intel Xeon).", "r²SCAN single point, 5 runs (10 atoms): from 14 s (280 k-points, light settings) to 35 s (280 k-points, spin-polarised, light settings) on 4 vCPUs (Intel Xeon), summing to 2.2 min.", "r²SCAN relaxation, 2 runs (10 atoms): 12 s (270 k-points, 6 steps) and 23 s (630 k-points, 4 steps) on 16 vCPUs (Intel Xeon).", "r²SCAN single point with band energies (10 atoms, 320 k-points, bands at 281 k-points): 18 s on 16 vCPUs (Intel Xeon).", "Together these used 24 vCPU-minutes."]}}